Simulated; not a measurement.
{"material": "amorphous SiO₂/largely crystalline HfO₂ with an oxide layer of 75% Mo and 25% Pb", "family": "dipole layers between amorphous silica and largely crystalline hafnia", "design": {"dopant": "Mo", "codopant": "Pb", "share": 25}, "added_cations_1e14_per_cm2": {"Mo": 5.44, "Pb": 1.81}, "method": "Learned potentials made this structure. NEP89 quenched the two films, and PET-MAD relaxed them, and then, with every mass set to 25 u, melted the middle of the stack at 5000 K, held it at 3200 K for 4.5 ps, cooled it to 1400 K in 9 ps and then to 100 K, and relaxed it. r²SCAN at 500 eV (PAW, Γ point, dipole correction) then relaxed it for up to 12 steps, towards 0.12 eV/Å. Atoms tagged 0 stayed where the potentials put them, and those tagged 2 moved as one body. The undoped stacks' and crystalline oxides' values were calculated beforehand in the DFT code, with the same PAW files. A threshold shift is the vacuum step of a blank, which is the same stack with a layer of HfO₂, less this stack's.", "check_against_measurements": "This method missed its check: for six elements, differences between mean shifts were 0.32 V off, where 0.25 was allowed and predicting no change gives 0.44. That supports a large change's direction, and not its size. The other quantities are unchecked. No measured shift was compared for Mo. No measured shift was compared for Pb.", "limits": "There is no silicon channel, gate metal or fixed charge, and the layer was put at the interface by hand. The potentials have no explicit long-range electrostatics. PET-MAD's energies favour large dipoles more than r²SCAN's do, so it probably exaggerates differences between layers. The slab's free faces can set its gap. The melt's height is fixed by an assumed volume for each oxide, which the added thickness mostly repeats.", "note": "This is one small glass. Its step scatters from glass to glass by 0.6 to 1.2 V, depending on the layer, so only the mean of many is a prediction. A state's shares are as the DFT code divides it among the atoms, and another division would give other shares.", "zero_of_the_shifts": "The blank only adds HfO₂ to HfO₂, which should shift nothing, yet its vacuum step lies 0.26 ± 0.05 V from that of the stack with no layer, for an unknown cause. So the zero of these shifts is unsure by about that much, and those from the blank were mostly more negative than the measured ones.", "threshold_shift_of_all_cells_V": {"mean": -0.467, "standard_error": 0.072, "cells": 124, "mean_from_the_stack_with_no_layer": -0.209}, "r2SCAN": {"vacuum_step_hafnia_less_silica_eV": -2.112, "slab_gap_eV": 1.725, "highest_filled_state_shares": {"O": 0.81, "Si": 0.03, "Hf": 0.0, "Mo": 0.02, "Pb": 0.14}, "lowest_empty_state_shares": {"O": 0.36, "Si": 0.0, "Hf": 0.05, "Mo": 0.59, "Pb": 0.0}, "threshold_shift_V": 0.41, "largest_force_left_eV_per_angstrom": 0.086, "dopants": {"Mo": {"effective_coordination_number": 4.0, "oxygen_bond_angstrom": 1.783, "share_of_its_oxygens_on_Si": 0.12, "share_of_its_oxygens_on_Hf": 0.54}, "Pb": {"effective_coordination_number": 4.02, "oxygen_bond_angstrom": 2.445, "share_of_its_oxygens_on_Si": 0.33, "share_of_its_oxygens_on_Hf": 0.33}}, "Si_O_Si_bridges": 46, "oxygens_on_one_Si": 4, "O_O_bonds": 0}, "structure_from_the_learned_potentials": {"cell_angstrom": [10.5, 10.5, 30.0], "elements": "O O O O O Si Si Si Si O Si Si O O O O O O O O Si Si O O Si Si O O O O Si O O Si Si O O Si O O Si Si Si Si O Si O O O O O O Si Si O O O Si O O O O O Si O O O O O Si O O Hf O Hf Hf Hf Hf O O O O O O O O O O O Hf O O O O O O O O O O O O O O Hf Hf Hf O O O O O Hf Hf Hf O O O O O Hf Hf Hf Hf Hf Hf O Hf O Hf Hf O O O O O Hf Hf O O Hf O O O O O Mo O O O O O O O O O O Mo O O Pb Mo Mo O O O O O Mo O Pb Mo", "tags": "0110100111100100111001010110001111000011111110111000011100000000001110012211112111212112212221211212122112122121212112121221222211221111212221121111111111111111111111111111", "positions_angstrom": [[1.5, 6.109, 8.382], [9.823, 2.491, 11.064], [0.235, 10.335, 11.337], [9.453, 1.032, 5.055], [0.712, 8.524, 9.356], [4.208, 8.184, 6.06], [9.647, 2.476, 5.85], [9.885, 6.443, 11.488], [0.917, 8.93, 10.928], [4.603, 10.396, 11.048], [6.89, 4.87, 9.159], [3.072, 6.487, 8.248], [7.533, 4.379, 7.751], [10.452, 4.967, 11.92], [8.498, 3.562, 5.436], [2.8, 2.696, 7.374], [2.224, 1.392, 9.675], [1.569, 3.838, 10.133], [4.999, 7.939, 11.383], [9.347, 2.106, 7.413], [7.524, 4.675, 6.165], [0.484, 3.566, 11.361], [7.769, 8.031, 7.494], [4.05, 2.676, 10.967], [6.704, 9.218, 7.523], [0.253, 7.096, 8.726], [0.391, 7.673, 11.813], [3.265, 4.152, 5.29], [8.193, 6.123, 5.78], [9.105, 8.671, 5.254], [2.48, 2.6, 10.74], [6.39, 3.119, 11.911], [9.071, 0.526, 9.555], [5.599, 2.691, 10.553], [9.963, 10.041, 5.566], [0.976, 9.902, 5.047], [5.645, 8.907, 6.338], [2.952, 1.328, 8.238], [6.345, 1.348, 10.066], [7.152, 6.877, 17.89], [5.113, 6.598, 10.502], [3.964, 9.112, 11.771], [9.472, 0.872, 11.1], [6.949, 4.692, 11.933], [7.807, 4.752, 10.518], [2.338, 2.895, 5.817], [8.372, 0.693, 12.231], [3.666, 6.498, 9.772], [6.209, 6.359, 9.283], [3.351, 7.867, 7.413], [0.69, 3.065, 5.685], [9.98, 10.101, 7.188], [4.397, 5.188, 5.928], [5.379, 0.118, 9.654], [5.984, 9.268, 9.004], [5.59, 5.552, 11.673], [5.934, 4.643, 5.725], [2.359, 10.478, 5.662], [3.961, 5.355, 7.496], [3.424, 9.337, 5.24], [2.252, 0.192, 7.294], [2.692, 1.472, 5.067], [4.458, 0.77, 8.502], [8.807, 7.499, 6.387], [10.143, 7.243, 7.25], [4.354, 6.725, 5.313], [2.496, 8.965, 11.183], [9.755, 6.442, 9.84], [5.697, 3.79, 9.386], [9.003, 0.622, 7.97], [7.481, 0.161, 7.54], [3.865, 9.306, 13.378], [3.997, 4.977, 24.524], [5.147, 3.226, 24.949], [8.272, 1.285, 20.824], [1.812, 10.371, 17.584], [3.17, 4.804, 20.737], [8.693, 8.28, 17.541], [10.397, 3.236, 24.953], [2.854, 3.914, 15.993], [10.431, 9.507, 18.112], [10.483, 3.809, 17.545], [2.705, 3.234, 24.9], [5.387, 5.151, 16.557], [5.467, 4.978, 23.135], [9.401, 3.003, 21.014], [5.383, 8.429, 20.076], [5.466, 8.479, 23.133], [10.393, 10.235, 24.948], [8.888, 4.969, 17.606], [7.952, 10.234, 24.899], [7.994, 8.483, 22.941], [5.468, 1.481, 23.13], [2.244, 9.083, 19.149], [2.702, 10.231, 24.896], [1.949, 4.733, 19.21], [1.626, 3.217, 21.275], [2.746, 1.486, 22.941], [4.947, 2.364, 14.744], [2.744, 8.485, 22.936], [9.354, 1.59, 18.953], [5.144, 10.23, 24.946], [5.142, 6.728, 24.948], [7.311, 9.386, 18.871], [7.658, 8.458, 20.781], [1.332, 10.236, 23.423], [5.75, 3.164, 19.425], [7.995, 4.982, 22.944], [10.393, 6.732, 24.949], [4.177, 0.049, 20.58], [7.95, 6.736, 24.899], [9.859, 6.672, 17.324], [6.586, 3.23, 23.423], [2.69, 1.415, 20.818], [1.336, 3.236, 23.425], [9.171, 7.806, 19.656], [7.152, 6.565, 21.263], [7.997, 1.485, 22.942], [6.788, 10.273, 21.354], [7.954, 3.233, 24.9], [8.19, 4.767, 20.847], [3.995, 8.479, 24.522], [9.245, 8.483, 24.527], [0.331, 8.918, 20.117], [6.582, 6.73, 23.424], [9.248, 4.982, 24.528], [2.701, 6.735, 24.892], [4.0, 1.48, 24.524], [1.351, 7.43, 21.051], [0.38, 3.356, 19.502], [6.583, 10.231, 23.423], [0.216, 8.485, 23.137], [4.122, 2.954, 20.626], [6.824, 3.229, 21.258], [8.338, 2.387, 16.46], [4.829, 5.04, 19.31], [9.249, 1.485, 24.528], [3.239, 8.416, 20.866], [0.218, 1.488, 23.137], [2.746, 4.98, 22.939], [1.33, 6.734, 23.42], [9.718, 5.08, 19.645], [7.357, 4.341, 18.932], [0.216, 4.984, 23.135], [8.213, 5.051, 15.723], [2.979, 1.113, 16.385], [9.234, 1.104, 17.17], [8.304, 7.682, 15.339], [6.628, 1.312, 19.414], [7.675, 4.654, 13.358], [3.346, 6.79, 14.8], [4.959, 2.649, 17.666], [3.845, 6.604, 21.114], [9.304, 10.059, 20.935], [4.078, 7.196, 17.755], [4.656, 10.212, 17.952], [2.361, 9.047, 16.155], [3.958, 2.573, 16.141], [8.358, 10.158, 16.608], [5.255, 8.539, 15.72], [7.43, 2.019, 13.756], [3.703, 8.437, 15.041], [8.693, 6.226, 14.39], [8.602, 6.739, 12.458], [1.696, 1.522, 19.075], [10.374, 6.08, 14.506], [1.574, 10.223, 21.343], [1.637, 2.624, 12.155], [5.62, 10.122, 19.34], [0.362, 1.021, 16.49], [1.706, 5.724, 16.996], [5.433, 6.157, 17.913]]}, "structure_after_r2SCAN": {"cell_angstrom": [10.5, 10.5, 30.0], "elements": "O O O O O Si Si Si Si O Si Si O O O O O O O O Si Si O O Si Si O O O O Si O O Si Si O O Si O O Si Si Si Si O Si O O O O O O Si Si O O O Si O O O O O Si O O O O O Si O O Hf O Hf Hf Hf Hf O O O O O O O O O O O Hf O O O O O O O O O O O O O O Hf Hf Hf O O O O O Hf Hf Hf O O O O O Hf Hf Hf Hf Hf Hf O Hf O Hf Hf O O O O O Hf Hf O O Hf O O O O O Mo O O O O O O O O O O Mo O O Pb Mo Mo O O O O O Mo O Pb Mo", "tags": "0110100111100100111001010110001111000011111110111000011100000000001110012211112111212112212221211212122112122121212112121221222211221111212221121111111111111111111111111111", "positions_angstrom": [[1.5, 6.109, 8.382], [9.832, 2.422, 11.109], [0.275, 10.275, 11.341], [9.453, 1.032, 5.055], [0.744, 8.536, 9.319], [4.208, 8.184, 6.06], [9.647, 2.476, 5.85], [10.026, 6.422, 11.462], [1.012, 8.917, 10.883], [4.71, 10.41, 11.083], [6.89, 4.86, 9.148], [3.072, 6.487, 8.248], [7.533, 4.379, 7.751], [10.496, 4.906, 11.855], [8.498, 3.562, 5.436], [2.8, 2.696, 7.374], [2.247, 1.343, 9.688], [1.588, 3.764, 10.097], [5.07, 7.935, 11.314], [9.347, 2.106, 7.413], [7.524, 4.675, 6.165], [0.514, 3.492, 11.324], [7.769, 8.031, 7.494], [4.084, 2.645, 10.968], [6.704, 9.218, 7.523], [0.267, 7.109, 8.712], [0.601, 7.6, 11.755], [3.265, 4.152, 5.29], [8.193, 6.123, 5.78], [9.105, 8.671, 5.254], [2.518, 2.554, 10.738], [6.421, 3.099, 11.899], [9.106, 0.492, 9.549], [5.63, 2.668, 10.543], [9.963, 10.041, 5.566], [0.976, 9.902, 5.047], [5.645, 8.907, 6.338], [2.952, 1.328, 8.238], [6.392, 1.352, 10.014], [7.655, 6.094, 17.814], [5.127, 6.576, 10.47], [4.041, 9.099, 11.723], [9.499, 0.792, 11.097], [6.953, 4.666, 11.897], [7.822, 4.749, 10.498], [2.338, 2.895, 5.817], [8.395, 0.571, 12.215], [3.667, 6.475, 9.773], [6.214, 6.346, 9.25], [3.351, 7.867, 7.413], [0.69, 3.065, 5.685], [9.98, 10.101, 7.188], [4.397, 5.188, 5.928], [5.407, 0.126, 9.64], [5.981, 9.265, 8.995], [5.605, 5.541, 11.652], [5.934, 4.643, 5.725], [2.359, 10.478, 5.662], [3.961, 5.355, 7.496], [3.424, 9.337, 5.24], [2.252, 0.192, 7.294], [2.692, 1.472, 5.067], [4.458, 0.77, 8.502], [8.807, 7.499, 6.387], [10.143, 7.243, 7.25], [4.354, 6.725, 5.313], [2.594, 9.033, 11.071], [9.776, 6.467, 9.842], [5.7, 3.784, 9.392], [9.003, 0.622, 7.97], [7.481, 0.161, 7.54], [3.903, 9.117, 13.339], [4.462, 4.21, 24.364], [5.612, 2.459, 24.789], [8.725, 0.545, 20.663], [2.212, 9.604, 17.447], [3.618, 4.042, 20.564], [9.151, 7.62, 17.452], [10.862, 2.469, 24.793], [3.242, 3.116, 15.878], [10.864, 8.766, 18.02], [10.925, 3.136, 17.377], [3.17, 2.467, 24.739], [5.865, 4.474, 16.362], [5.933, 4.21, 22.975], [9.846, 2.272, 20.878], [5.842, 7.672, 19.948], [5.932, 7.712, 22.972], [10.859, 9.468, 24.788], [9.297, 4.291, 17.408], [8.417, 9.466, 24.738], [8.459, 7.716, 22.781], [5.933, 0.714, 22.97], [2.688, 8.314, 19.012], [3.167, 9.464, 24.735], [2.374, 4.017, 19.062], [2.071, 2.462, 21.11], [3.211, 0.719, 22.78], [5.309, 1.658, 14.533], [3.21, 7.718, 22.776], [9.778, 0.93, 18.784], [5.609, 9.463, 24.785], [5.607, 5.961, 24.787], [7.759, 8.617, 18.742], [8.086, 7.684, 20.633], [1.798, 9.469, 23.262], [6.189, 2.404, 19.226], [8.46, 4.215, 22.783], [10.858, 5.965, 24.789], [4.621, -0.713, 20.451], [8.415, 5.969, 24.738], [10.322, 5.985, 17.22], [7.051, 2.463, 23.263], [3.123, 0.659, 20.654], [1.801, 2.469, 23.264], [9.629, 7.038, 19.589], [7.578, 5.797, 21.12], [8.462, 0.718, 22.782], [7.24, 9.527, 21.196], [8.419, 2.466, 24.74], [8.612, 4.01, 20.675], [4.46, 7.712, 24.361], [9.71, 7.716, 24.366], [0.782, 8.154, 20.003], [7.047, 5.962, 23.264], [9.713, 4.215, 24.367], [3.166, 5.968, 24.731], [4.465, 0.712, 24.364], [1.823, 6.649, 20.921], [0.804, 2.646, 19.344], [7.048, 9.464, 23.263], [0.682, 7.718, 22.976], [4.558, 2.175, 20.422], [7.259, 2.465, 21.082], [8.803, 1.813, 16.257], [5.243, 4.264, 19.115], [9.714, 0.718, 24.367], [3.705, 7.64, 20.709], [0.683, 0.721, 22.976], [3.211, 4.212, 22.778], [1.796, 5.966, 23.26], [10.134, 4.345, 19.484], [7.784, 3.58, 18.75], [0.681, 4.217, 22.974], [8.735, 4.491, 15.505], [3.435, 0.301, 16.226], [9.673, 0.512, 16.987], [8.583, 7.213, 15.437], [7.066, 0.551, 19.241], [7.716, 4.666, 13.295], [3.752, 6.316, 14.317], [5.428, 1.904, 17.445], [4.316, 5.829, 20.946], [9.77, 9.35, 20.773], [4.637, 6.531, 17.607], [5.109, 9.479, 17.837], [2.661, 8.239, 16.068], [4.359, 1.794, 15.974], [8.762, 9.57, 16.569], [5.544, 8.036, 15.433], [7.642, 1.992, 13.73], [3.978, 7.924, 14.799], [9.0, 5.903, 14.305], [8.827, 6.722, 12.522], [2.129, 0.779, 18.927], [10.684, 5.842, 14.335], [2.027, 9.459, 21.193], [1.668, 2.589, 12.145], [6.065, 9.38, 19.225], [0.804, 0.293, 16.341], [2.081, 4.991, 16.871], [5.916, 5.414, 17.766]]}, "run_times": ["melt and quench of 2 cells with the learned potential PET-MAD, 64 runs (172 atoms): 2,298 to 9,386 s each on 4 vCPUs (AMD EPYC, Intel Xeon).", "r²SCAN relaxation, 128 runs (172 atoms): 112 to 1,208 s each on 16 vCPUs (AMD EPYC, Intel Xeon).", "HSE06 single point, 4 runs (172 atoms): 526 to 946 s each on 16 vCPUs (AMD EPYC, Intel Xeon)."]}